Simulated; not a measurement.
{"formula": "Li3TaO4", "space_group": "C2/m", "property": "effective masses", "method": {"name": "r²SCAN without spin–orbit coupling or phonons, as the bare bands' conductivity masses, averaged over each edge's carriers at 300 K", "program": "The DFT code and BoltzTraP2 26.3.1", "known_error": "In our tests against HSE06 with spin–orbit coupling, r²SCAN's mean masses were 8% off for the electrons of 12 semiconductors and 13% off for the holes of nine, which were mostly too light."}, "notes": ["A carrier's mass is the harmonic mean over directions.", "The distance to the next band is the least at one k-point, among the states within 0.1 eV of the edge.", "Coordinates of k are in the reciprocal axes of the conventional cell.", "The remaining notes are on the crystal's structure and ground state.", "In a wide-gap oxide of Ti, V, Nb, Ta, Mo or W, the gap in r²SCAN is typically 0 to 15% below the measured edge of absorption, by our tests."], "caution": "The crystal's structure or ground state is in some doubt; see the notes after the results.", "structure": {"cell": {"a": 9.82, "b": 3.041, "c": 5.113, "beta": 102.5}, "sites": [["Li", "2a", 0, 0, 0], ["Li", "4i", 0.2486, 0, 0.7925], ["Ta", "2d", 0, 0.5, 0.5], ["O", "4i", 0.1119, 0, 0.3907], ["O", "4i", 0.38, 0, 0.1451]], "relaxed_in": "r²SCAN", "starting_structure": "a calculated one from the Open Quantum Materials Database"}, "values": {"electron_mass_mₑ": 1.1, "electron_masses_by_direction_mₑ": {"along b": 0.45, "at 5° from a": 1.8, "at 5° from the normal to the ab plane": 20}, "electron_density_of_states_mass_mₑ": 2.2, "effective_density_of_conduction_states_at_300_K_per_cm3": 8e+19, "conduction_bottom_at": "zone-boundary point k = (1, 0, 0)", "distance_to_the_next_conduction_band_eV": 2.28, "hole_mass_mₑ": 1.5, "hole_masses_by_direction_mₑ": {"along b": 0.77, "at 22° from [101]": 1.7, "at 13° from [10−1]": 15}, "hole_density_of_states_mass_mₑ": 2.5, "effective_density_of_valence_states_at_300_K_per_cm3": 1e+20, "valence_top_at": "zone-boundary point k = (1, 0, −0.5)", "distance_to_the_next_valence_band_eV": 0.01}, "ground_state": {"method": "r²SCAN", "program": "dft", "energy_above_hull_meV_per_atom": 60, "magnetic_order": "none"}, "notes_on_the_results": {"notes": ["The remaining notes are on the crystal's structure and ground state.", "The crystal lies 60 meV per atom above another structure of this formula, a measured one (COD 2202041) in space group C2/c."]}, "run_times": {"this_property": ["r²SCAN single point with band energies, 5 runs (8 atoms, 128 k-points): from 8 s (bands at 284 k-points) to 11 s (bands at 320 k-points) on 4 vCPUs (AMD EPYC), summing to 45 s.", "BoltzTraP2, band interpolation and Boltzmann transport (8 atoms, 4 bands, 710 irreducible k-points): 16 s on 4 vCPUs (AMD EPYC).", "Together these used 4.1 vCPU-minutes."]}}